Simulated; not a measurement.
{"step": "Al(dmap)Cl2* → Al(dmap)Cl* + Cl*", "abbreviations": {"dmap": "1-dimethylamino-2-propoxide, C5H12NO"}, "face": "θ-CuAl₂(101)", "about": "Part of a network of reactions for the thermal atomic layer deposition of CuAl2 on itself. The slab was cut from the crystal at rev-vdW-DF2's lattice (a = 6.044, c = 4.870 Å), and is 6.3 Å thick, with its lowest 42% of atoms held and Al and Cu outermost. In rev-vdW-DF2 its surface energy is 20% above that of the lowest face that was tried, (001), at chemical potentials midway between those of the film's equilibria with its two neighbouring solids. In rev-vdW-DF2's tests of this slab with Cl, CO and an adatom, a finer k-mesh than the energies' moved an energy of adsorption by up to 0.03 eV (2.5%), a wider cell (where the site was the same) by 0.01 eV (1.1%), and more held layers by 0.11 eV (10.4%), where the percentages are of those energies' mean size. By rev-vdW-DF2's static energies this ending would take up more Al even at the film's Al-poor limit, so a lone fragment here binds to a face that would probably be partly covered. The film is taken to be this form of the crystal, though it may grow in another, or be amorphous.", "method": "Plane-wave PAW DFT in our DFT code. rev-vdW-DF2 made the structures and vibrations, from starts that learned potentials proposed, and r²SCAN+rVV10, optB88-vdW and RPBE are single points on those structures. optB88-vdW is close kin to rev-vdW-DF2, so their agreement shows little, and RPBE has no dispersion, so it binds large fragments too weakly. A star marks what is adsorbed. Each fragment is alone in its cell on a clean face, where a film that grows is crowded and rough. Energies are electronic, with no zero-point energy unless they say so. The slab is Al64Cu32, with its lowest 40 atoms held, in a cell of 1.88 nm² by 25 Å, with a dipole correction. Its k-mesh is 2×2 shifted for structures and 2×2 shifted for energies, which are extrapolated from a Gaussian smearing of 0.2 eV. Each energy had a search for lower electronic states. rev-vdW-DF2's also tested for a magnet, and the other methods have spin only where it found one. Wavenumbers are with the slab held still, so by the reduced mass the stretch of a bond to one of its atoms is too low, by up to about half where that atom is much the lighter. Reactants and products are each at their lowest found, and apart, from runs that aren't among those timed here. Free molecules and solids were relaxed in rev-vdW-DF2 too, in cells and meshes of their own, and each method has one cutoff for them and the slab. Atoms count as bonded within 1.22 times the sum of their covalent radii plus 0.1 Å, and hollows of different stacking aren't told apart.", "search": "The learned potential PET-MAD began 18 scans and 40 guesses with the bonds half made, and refined the lowest, which it also tried at 24 other places. Another learned potential climbed from 32 copies of the lowest tops. DFT tried 4 of the lowest paths, and a lower one may exist. Moves between sites and conformers are taken to be faster than the step. One calculator jumped between all these structures, which is the likely cause of any warning on its trajectory's energy.", "known_errors": ["Against 15 barriers of small molecules on Ru, Rh, Ir and NiAl, derived from measurements (three are those of functionals that match molecular beams, one of them RPBE), the mean absolute error was 0.41 eV (46% of the mean size) in rev-vdW-DF2, 0.50 (55%) in r²SCAN+rVV10, 0.35 (39%) in optB88-vdW and 0.16 (18%) in RPBE. On average rev-vdW-DF2 put the 7 from the gas 0.56 eV (77%) too low, the 5 splittings on the surface 0.29 eV (31%) too low and the 3 recombinations 0.28 eV (22%) too high. In rev-vdW-DF2, 29 differences between them of over 0.2 eV (0.87 on average) were 58% off, and 86% had the right sign. So rev-vdW-DF2 missed our pass mark (0.2 eV and 25%, with differences under 50% off and 85% right in sign). RPBE met it. Trends between faces are barely tested. No measured case had a halogen, a precursor or a large ligand, or was on Mo or a silicide.", "In all 26 whole reactions that were checked against tabulated enthalpies (of metal halides, carbonyls and RuO₄), all four methods put the way from the gaseous precursor to the film too far uphill, by a mean 1.6 to 1.9 eV a molecule (47% to 57% of the mean size). Their spread doesn't show this error, and how it's shared among the steps is unknown.", "A random 162 steps were searched again on PET-MAD alone, about three times as hard and from another seed. In rev-vdW-DF2 its top was over 0.1 eV lower (about 14% of a typical barrier) in 24, and that much higher in 11. Only 10 of the lower ones were converged saddles that lead to the products, and those were at most 0.5 eV lower.", "As a test of the program alone, VASP made r²SCAN+rVV10 single points on the same structures for 1099 steps of smaller fragments without spin. Its barriers differed from our DFT code's by a mean 0.004 eV (0.6% of their mean size), and by at most 0.03."], "outcome": "The top is a saddle that was converged on DFT's forces, with a negative curvature along its mode. DFT relaxations from its two sides gave the structures before and after it. Those could stop at 0.05 eV/Å, so either may be a shelf and no true minimum.", "top_above_the_reactants_eV": {"rev-vdW-DF2": 0.36, "r²SCAN+rVV10": 0.39, "optB88-vdW": 0.38, "RPBE": 0.32, "range": "0.07 eV, 19% of their mean size (0.03 eV without RPBE)"}, "top_above_the_free_molecule_eV": {"rev-vdW-DF2": -1.32, "r²SCAN+rVV10": -1.55, "optB88-vdW": -1.4, "RPBE": 0.03, "range": "1.58 eV, 147% of their mean size (0.23 eV without RPBE)", "signs": "too near zero to tell"}, "reaction_energy_eV": {"rev-vdW-DF2": -0.1, "r²SCAN+rVV10": -0.23, "optB88-vdW": -0.07, "RPBE": -0.17, "range": "0.16 eV, 112% of their mean size (0.16 eV without RPBE)", "signs": "agree"}, "rates": {"about": "By transition-state theory, at kT/h over the highest in free energy of the top and the two sides, with no tunnelling, diffusion or count of equivalent paths. Where two fragments meet, a constant is per site, and is to be multiplied by both coverages. The adsorbate's atoms vibrate harmonically on a rigid slab, with imaginary modes and those under 50 cm⁻¹ raised to that, which understates the entropy of what is loosely bound.", "°C": [200, 300, 400], "forward": {"rev-vdW-DF2_zero_point_change_to_the_top_eV": -0.02, "rev-vdW-DF2_prefactor_over_the_top_at_300_°C_per_s": "3.1e+12", "log10_rate_constant_per_s": {"rev-vdW-DF2": [8.8, 9.4, 9.9], "r²SCAN+rVV10": [8.4, 9.1, 9.7], "optB88-vdW": [8.6, 9.3, 9.8], "RPBE": [9.2, 9.8, 10.2], "range": [0.8, 0.7, 0.5], "range_without_RPBE": [0.4, 0.3, 0.2]}}, "backward": {"rev-vdW-DF2_zero_point_change_to_the_top_eV": -0.01, "rev-vdW-DF2_prefactor_over_the_top_at_300_°C_per_s": "2.9e+12", "log10_rate_constant_per_s": {"rev-vdW-DF2": [7.6, 8.5, 9.1], "r²SCAN+rVV10": [5.8, 7.0, 7.8], "optB88-vdW": [7.8, 8.6, 9.2], "RPBE": [7.2, 8.2, 8.8], "range": [2.0, 1.6, 1.4], "range_without_RPBE": [2.0, 1.6, 1.4]}}, "from_the_gas": {"about": "Of an ideal gas that is trapped at every collision, and then either leaves or takes this step, on 15 sites a nm².", "collisions_per_site_and_s_at_10_Pa": [5700.0, 5200.0, 4800.0], "log10_chance_per_collision": {"rev-vdW-DF2": [0.0, 0.0, 0.0], "r²SCAN+rVV10": [0.0, 0.0, 0.0], "optB88-vdW": [0.0, 0.0, 0.0], "RPBE": [-6.4, -6.2, -6.0], "range": [6.4, 6.2, 6.0], "range_without_RPBE": [0.0, 0.0, 0.0]}}}, "in_rev-vdW-DF2": {"apart": {"Al(dmap)Cl2*": "Al to 1 Al and 1 Cu; O to 1 Al; Cl to 1 Al", "Al(dmap)Cl*": "Al to 1 Al and 1 Cu; O to 1 Al", "Cl*": "Cl to 1 Al and 1 Cu"}, "along_the_path": {"before": {"eV_against_the_top_on_the_structures_mesh": -0.34, "parting_Al1–Cl21_Å": 2.67, "bonded": "Al to 1 Al and 1 Cu; O to 1 Al; Cl to 1 Al"}, "top": {"eV_against_the_top_on_the_structures_mesh": 0.0, "parting_Al1–Cl21_Å": 4.69, "bonded": "Al to 1 Al and 1 Cu; O to 1 Al; Cl to 1 Al and 1 Cu"}, "after": {"eV_against_the_top_on_the_structures_mesh": -0.47, "parting_Al1–Cl21_Å": 6.65, "bonded": "Al to 1 Al and 1 Cu; O to 1 Al; Cl to 1 Al and 1 Cu"}}, "at_the_top": {"bonds_to_the_slab_Å": {"Al1–Cu(s)": [2.33], "Al1–Al(s)": [2.88], "O8–Al(s)": [1.89], "Cl21–Al(s)": [2.35], "Cl21–Cu(s)": [2.66]}, "own_bonds_Å": {"C2–C6": 1.52, "Al1–O8": 1.88, "C6–O8": 1.46, "C6–C9": 1.53, "Al1–N12": 2.06, "C9–N12": 1.5, "N12–C13": 1.49, "N12–C17": 1.49, "Al1–Cl22": 2.16}, "bader_charge_e": -0.49, "bader_charges_e": {"Al1": 2.08, "C2": 0.02, "C6": 0.45, "O8": -1.43, "C9": 0.27, "N12": -1.13, "C13": 0.29, "C17": 0.27, "Cl21": -0.8, "Cl22": -0.83}, "work_function_eV": {"clean": 4.58, "with_it": 3.64}, "d_band_centre_of_the_bonded_atoms_when_clean_eV": -3.3, "largest_move_of_a_slab_atom_Å": 0.2, "wavenumbers_cm-1": "36i 21 42 54 70 78 86 101 140 152 176 196 198 228 238 249 264 298 309 356 391 418 471 488 502 520 602 817 830 905 920 972 1000 1036 1068 1081 1114 1165 1169 1222 1261 1299 1331 1353 1362 1388 1413 1427 1428 1430 1441 1443 1452 1455 2907 2927 2934 2938 2943 2997 3008 3011 3015 3022 3031 3060", "structure_Å": "Al1 0.00 0.00 1.86; C2 0.45 -3.64 3.46; H3 0.63 -4.40 2.68; H4 1.41 -3.18 3.73; H5 0.04 -4.15 4.34; C6 -0.51 -2.59 2.95; H7 -1.44 -3.08 2.61; O8 0.05 -1.88 1.82; C9 -0.82 -1.53 4.02; H10 -1.54 -1.92 4.76; H11 0.11 -1.25 4.53; N12 -1.36 -0.28 3.39; C13 -1.40 0.83 4.37; H14 -1.74 1.74 3.87; H15 -0.39 1.00 4.77; H16 -2.09 0.58 5.19; C17 -2.73 -0.51 2.87; H18 -2.74 -1.32 2.13; H19 -3.41 -0.76 3.69; H20 -3.09 0.41 2.37; Cl21 0.67 4.63 1.53; Cl22 1.69 0.73 3.00; Cu(s) -0.62 0.29 -0.36; Al(s) -0.21 -2.16 -0.03; Al(s) 1.52 5.38 -0.53; Cu(s) -1.21 5.17 -0.28"}}, "notes": ["Whatever has over nine atoms other than H is in a wider cell than the rest. Each energy is taken against its own cell's clean slab.", "No barrier was sought between the gas and its adsorbed state."], "run_times": ["a search for a fragment's poses with the learned potential PET-MAD (118 atoms): 1,077 s on 16 vCPUs (Intel Xeon).", "a search for a step's saddles with the learned potential PET-MAD (118 atoms): 1,018 s on 16 vCPUs (AMD EPYC).", "rev-vdW-DF2 search for a saddle and its ends in our DFT code, with the learned potential PET-MAD choosing the steps, 2 runs (118 atoms): 1,213 to 10,699 s each on 16 vCPUs (Intel Xeon).", "rev-vdW-DF2 relaxation of a slab in our DFT code (96 atoms): 142 s on 16 vCPUs (Intel Xeon).", "rev-vdW-DF2 single point on a slab in our DFT code, with a search for lower electronic states, 3 runs (96 to 118 atoms): 40 to 249 s each on 16 vCPUs (Intel Xeon).", "r²SCAN+rVV10 single point on a slab in our DFT code, with a search for lower electronic states, 2 runs (96 to 118 atoms): 136 to 150 s each on 16 vCPUs (AMD EPYC, Intel Xeon).", "optB88-vdW single point on a slab in our DFT code, with a search for lower electronic states, 2 runs (96 to 118 atoms): 31 to 151 s each on 16 vCPUs (AMD EPYC, Intel Xeon).", "RPBE single point on a slab in our DFT code, with a search for lower electronic states, 2 runs (96 to 118 atoms): 27 to 29 s each on 16 vCPUs (AMD EPYC).", "searches for saddles and their ends with a learned potential, and not DFT (118 atoms): 9 s on one shared H100.", "rev-vdW-DF2 force constants of an adsorbate by finite differences in our DFT code, 4 runs (118 atoms): 1,206 to 2,324 s each on 16 vCPUs (Intel Xeon)."]}